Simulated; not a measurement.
{"formula": "MgCd2MnTe4", "space_group": "Pmm2", "property": "band gap", "method": {"name": "HSE06, without phonons or spin–orbit coupling, but for the values that name the coupling", "program": "dft", "known_error": "In our tests on eight chalcogenides of divalent manganese, HSE06 missed the measured gap by 0.3 eV on average, and was about 1 eV too narrow in the one oxide."}, "notes": ["Whether the gap is direct is judged in the zone of the magnetic cell, which is twice as large as the crystal's primitive cell and folds its bands.", "That is with the moments along c, and is only an estimate, since a magnet's band edges may be other states in the two methods.", "The remaining notes are on the crystal's structure and ground state.", "r²SCAN+rVV10 can choose the wrong magnetic order, or give one to a crystal that really has none."], "structure": {"cell": {"a": 4.556, "b": 9.121, "c": 6.42}, "sites": [["Mg", "1a", 0, 0, 0], ["Cd", "2h", 0.5, 0.253, 0.4998], ["Mn", "1b", 0, 0.5, 0.9986], ["Te", "1c", 0.5, 0, 0.7526], ["Te", "1d", 0.5, 0.5, 0.7651], ["Te", "2g", 0, 0.2546, 0.2403]], "relaxed_in": "r²SCAN+rVV10", "starting_structure": "a calculated one, made by putting other elements into a structure from the Materials Project or the Crystallography Open Database and relaxing it with the learned potential PET-OMat"}, "values": {"band_gap_eV": 2.36, "gap_type": "direct", "least_direct_gap_eV": 2.36, "band_gap_with_spin_orbit_eV": 2.16}, "ground_state": {"method": "r²SCAN+rVV10", "program": "dft", "energy_above_hull_meV_per_atom": 11, "band_gap_eV": 1.93, "band_gap_with_spin_orbit_eV": 1.73, "magnetic_order": "antiferromagnetic"}, "notes_on_the_results": {"notes": ["The gap with spin–orbit coupling is HSE06's, less the 0.20 eV that the coupling takes from the gap in r²SCAN+rVV10 on this structure."]}, "run_times": {"this_property": ["HSE06 single point with band energies (16 atoms, 24 k-points, bands at 2 k-points, spin-polarised): 60 s on 32 vCPUs (Intel Xeon).", "PBEsol+U single point (16 atoms, 9 k-points, spin-polarised): 20 s on 4 vCPUs (Intel Xeon).", "HSE06 single point (16 atoms, 24 k-points, spin-polarised): 39 s on 32 vCPUs (Intel Xeon).", "Together these used 54 vCPU-minutes."]}}